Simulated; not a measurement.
{"formula": "Mn5SnO12", "space_group": "C2/m", "property": "Mössbauer parameters", "of": {"nucleus": "119Sn"}, "method": {"name": "r²SCAN+rVV10", "program": "dft", "known_error": "In our tests its isomer shifts missed 27 measured ones by 0.12 mm/s on average, and its splittings were typically a quarter off, and too large for tin(II)."}, "notes": ["The parameters are for atoms at rest. Velocities are for the γ ray of 23.87 keV. They are calculated without the U, on the structure and in the magnetic order that r²SCAN+U+rVV10 gave. The splitting has the sign of eQVzz, for the excited level's tabulated quadrupole moment Q of −132 mb (Stone, IAEA, INDC(NDS)-0833, 2021).", "The hyperfine field rests on the calculated magnetic order, leaves out its orbital and dipolar parts, and isn't given as a value. At Sb in Pd₂MnSb it was 15% too large (Phys. Rev. C 13, OSTI 7362589).", "The isomer shift is against CaSnO₃ or SnO₂, from the density at the nucleus by a straight line that is fitted to the measured shifts of 27 sites. How well it ranks similar crystals hasn't been tested.", "Spin–orbit coupling is left out, which can move the gradients at and beside Sn. In our tests it moved some heavy elements' by next to nothing, and Bi's in Bi₂Se₃ by over half.", "The gradients are those of the magnetic state, whose order, uneven filling of the orbitals or slight distortion can give a site a gradient or an asymmetry that the structure's symmetry forbids.", "The remaining notes are on the crystal's structure and ground state.", "In our tests on oxides, the gap in r²SCAN with a U missed measured ones by 0.5 eV on average, and was about as often too wide as too narrow.", "r²SCAN+U+rVV10 can choose the wrong magnetic order, or give one to a crystal that really has none."], "values": {"sites": {"Sn": {"isomer_shift_mm_per_s": 0.29, "quadrupole_splitting_mm_per_s": -0.95, "Vzz_1e21_V_per_m2": 11.4, "asymmetry": 0, "Vzz_axis": "at 61° to its shortest bond (to O)", "contact_hyperfine_field_T": null}}}, "structure": {"cell": {"a": 5.066, "b": 8.775, "c": 8.939, "beta": 100.89}, "sites": [["Mn", "2a", 0, 0, 0], ["Mn", "4g", 0, 0.3331, 0], ["Mn", "4h", 0, 0.1667, 0.5], ["Sn", "2d", 0, 0.5, 0.5], ["O", "4i", 0.1824, 0, 0.6121], ["O", "4i", 0.3687, 0, 0.1058], ["O", "8j", 0.1319, 0.1666, 0.8955], ["O", "8j", 0.2149, 0.3225, 0.6121]], "relaxed_in": "r²SCAN+U+rVV10 (U = 1.7 eV on Mn)", "starting_structure": "a calculated one from the Alexandria database"}, "ground_state": {"method": "r²SCAN+U+rVV10", "program": "dft", "energy_above_hull_meV_per_atom": 140, "magnetic_order": "ferromagnetic"}, "notes_on_the_results": {"notes": ["At Sn the calculation gives a contact hyperfine field of +69.8 T, counted as positive along the crystal's net spin moment.", "By Löwdin's projections, Sn's valence shell holds 0.84 s and 1.48 p electrons, of which the p orbital along the axis of Vzz holds 0.45 electrons, and the two across it 0.52 each on average. These counts move charge from anions to cations, so they compare only between sites with like neighbours, and to about 0.03 electron. In our tests an imbalance of under 0.2 electron followed the gradient poorly. In a few test crystals an s electron was worth about +3.6 mm/s of shift, and a p electron −0.4."]}, "run_times": {"this_property": ["r²SCAN+rVV10 single point (18 atoms, 48 k-points, spin-polarised): 18 s on 4 vCPUs (AMD EPYC).", "r²SCAN+rVV10 single point (18 atoms, 245 k-points, spin-polarised): 24 s on 16 vCPUs (Intel Xeon).", "r²SCAN+rVV10 single point with electric field gradients (18 atoms, 245 k-points, spin-polarised): 36 s on 16 vCPUs (AMD EPYC).", "r²SCAN+rVV10 single point (18 atoms, 245 k-points, spin-polarised): 44 s on 16 vCPUs (AMD EPYC).", "Together these used 29 vCPU-minutes."]}}